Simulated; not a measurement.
{"formula": "CuInGa5", "space_group": "P4/mmm", "property": "relaxed structure and formation energy", "method": {"name": "r²SCAN", "program": "dft", "known_error": "On alloys and other crystals with few anions or none in our tests, it missed measured formation enthalpies by 0.05 eV per atom and volumes by 1.5% on average. Its competing phases and elements may have used any of our builds. Put on one zero, their energies agreed within 0.13 meV per atom in nine of ten, but about one magnetic run in fifty ended in another state."}, "notes": ["A learned potential took the relaxation's first steps, and DFT finished it. No distortion of lower symmetry was looked for, except any that an order of spins or orbitals brings, so the crystal may be unstable against one.", "The hull is built from a list of measured and predicted phases of these elements, in the same method. Most of those were relaxed by a learned potential and then loosely by DFT, which in a few left the potential's cell as it was.", "In our tests the cohesive energies of 22 transition metals missed by 0.4 eV per atom on average, and a compound carries its elements' errors in proportion.", "The states at the Fermi level are averaged over about 0.1 eV.", "A label such as Ga1 counts that element's sites, in the structure's order.", "The formation energy is relative to fcc Cu, tetragonal In and α-Ga.", "Our list of phases has no other structure of this formula, so none was compared."], "caution": "Some of these results are doubtful; see the notes after them.", "values": {"formation_energy_eV_per_atom": 0.098, "energy_above_hull_meV_per_atom": 141, "cohesive_energy_eV_per_atom": 2.83, "band_gap_eV": 0.0, "states_at_fermi_level_per_eV_per_atom": 0.39, "unenhanced_sommerfeld_coefficient_mJ_per_K2_per_mol_of_atoms": 0.92, "density_g_per_cm3": 6.77, "volume_Å3_per_atom": 18.47, "magnetic_order": "none", "dimensions_of_bonding": 3, "is_polar": false, "nearest_neighbours_Å": {"Cu–Ga": 2.52, "In–Ga": 2.88}, "neighbours": {"Cu": "8 Ga at 2.52 Å [cube]", "In": "12 Ga (4 at 2.88 and 8 at 3.16 Å) [cuboctahedron]", "Ga1": "4 In at 2.88 Å and 8 Ga at 3.16 Å [cuboctahedron]", "Ga2": "2 Cu at 2.52 Å (108° apart), 7 Ga (4 at 2.88, 1 at 2.97 and 2 at 3.16 Å) and 2 In at 3.16 Å"}, "shortest_distances_of_other_pairs_Å": {"Cu–In": 3.9}, "lowest_mixture_of_other_formulas": [{"formula": "CuGa2", "space_group": "Fm-3m", "share_of_atoms": 0.429, "formation_energy_eV_per_atom": -0.099, "structure_is_by_analogy": true}, {"formula": "Ga", "share_of_atoms": 0.429}, {"formula": "In", "share_of_atoms": 0.143}], "energy_above_that_mixture_meV_per_atom": 141}, "structure": {"cell": {"a": 4.068, "c": 7.81}, "sites": [["Cu", "1a", 0, 0, 0], ["In", "1b", 0, 0, 0.5], ["Ga", "1d", 0.5, 0.5, 0.5], ["Ga", "4i", 0, 0.5, 0.1901]], "relaxed_in": "r²SCAN", "before_relaxation": {"source": "a calculated one from the Alexandria database", "space_group": "P4/mmm", "cell": {"a": 4.15, "c": 7.847}, "sites": [["Cu", "1a", 0, 0, 0], ["In", "1b", 0, 0, 0.5], ["Ga", "1d", 0.5, 0.5, 0.5], ["Ga", "4i", 0, 0.5, 0.193]]}}, "notes_on_the_results": {"notes": ["In a separate calculation of its elastic constants at 0 K, a strain lowered the structure's energy, so it came out mechanically unstable. These values are for it undistorted.", "The CuGa₂ in the mixture lies 21 meV per atom below a measured form, which is in space group P4/mmm (COD 1524302).", "No moments survive from a start with parallel spins."]}, "run_times": {"relaxation_and_ground_state": ["The learned potential PET-MAD, first guess at the structure, which DFT may not use (7 atoms): 11 s on 4 vCPUs (Intel Xeon).", "r²SCAN single point, 3 runs (7 atoms): from 5 s (64 k-points, spin-polarised) to 7 s (294 k-points, spin-polarised, light settings) on 4 vCPUs (AMD EPYC), summing to 17 s.", "r²SCAN relaxation (7 atoms, 294 k-points, 7 steps): 12 s on 4 vCPUs (AMD EPYC).", "r²SCAN relaxation (7 atoms, 648 k-points, 5 steps): 8 s on 16 vCPUs (AMD EPYC).", "r²SCAN single point with band energies (7 atoms, 384 k-points, bands at 160 k-points): 10 s on 4 vCPUs (AMD EPYC).", "Together these used 5.5 vCPU-minutes."]}}